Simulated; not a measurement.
{"formula": "Ga3AlP4", "space_group": "P-43m", "property": "point defect", "of": {"defect": "C on P's site"}, "method": {"name": "HSE06 supercell at one k-point, with the atoms relaxed from where r²SCAN left them after a search in PBEsol, and corrected for its size, with r²SCAN's changes of energy in a larger supercell of 96 atoms", "program": "VASP 6.6.1, with our DFT code for the band gap and the permittivities, and pydefect 0.10.1 for the correction", "known_error": "Only two deep acceptors' levels were checked, which were 0.06 and 0.13 eV deeper than measured; those tests had no larger supercell and no relaxation in the hybrid."}, "notes": ["Charges from +1 to −1 were calculated, in a supercell of 48 atoms whose images lie 9.5 Å apart. There, at one mean-value k-point, away from Γ, VASP relaxed twelve defect structures with PBEsol, and then, with r²SCAN, the best at each charge that the defect held. A relaxation stops, often at its first step in the second functional, once it is predicted to gain under 4 meV more in the first or 8 meV in the second, and that gain is counted. One that runs out of steps may have up to 50 meV left. The size correction (after Kumagai and Oba) uses a static permittivity of 10.9.", "Only the nearest neighbours are listed, so longer bonds may be left out.", "A shallow level's depth isn't the hybrid's own, since the model takes its mass and permittivity from the study in r²SCAN.", "The remaining notes are on the crystal's structure and ground state.", "The gap in r²SCAN is typically 20 to 30% too narrow, by our tests."], "values": {"host_band_gap_eV": 2.29, "stable_charges": [0, -1], "transition_levels": [{"charges": "0/-1", "above_valence_band_eV": 0.08, "below_conduction_band_eV": 2.22, "kind": "shallow acceptor"}]}, "structure": {"cell": {"a": 5.46}, "sites": [["Ga", "3c", 0, 0.5, 0.5], ["Al", "1a", 0, 0, 0], ["P", "4e", 0.25, 0.25, 0.25]], "relaxed_in": "r²SCAN", "starting_structure": "an ordered model of a disordered alloy, made by putting other elements into a structure from the Materials Project or the Crystallography Open Database and relaxing it with the learned potential PET-OMat"}, "ground_state": {"method": "r²SCAN", "program": "our DFT code", "energy_above_hull_meV_per_atom": 3, "magnetic_order": "none"}, "notes_on_the_results": {"notes": ["VASP then relaxed the perfect cell and four of the defect's structures in HSE06, on the same lattice. The perfect cell's atoms hardly moved. The valence-band top is the perfect cell's highest level, moved by r²SCAN's step from its k-point to the true top, and the gap of 2.3 eV is HSE06's by our DFT code.", "With r²SCAN, VASP also relaxed the states that are stable or nearly so in a larger supercell, of 96 atoms whose images lie 13.4 Å apart, and corrected them likewise. That changed their energies by 0.00 eV at −1. HSE06 wasn't run in that cell, and its energies at those charges are given the same changes.", "As the Fermi level rises through the gap, the defect's charge goes from 0 to −1. (0/−1) is shallow: no deeper state of its hole was found, and a hydrogen-like model with a calculated band mass of 0.67 free-electron masses binds it by roughly 0.076 eV. No positive state was found to be stable in the gap.", "Counting from the valence-band top, the study from r²SCAN's energies, in the same gap, has (0/−1) shallow, about 0.076 eV from the valence-band top by a hydrogen-like model.", "At a charge of −1, it has 1 Al at 2.00 Å and 3 Ga at 2.04 Å, where P had 3 Ga at 2.36 Å and 1 Al at 2.36 Å.", "The defect's own relaxation in HSE06 gained 0.01 eV at +1, 0.01 eV at 0 and 0.00 eV at −1.", "These further numbers aren't settled. Another state at a charge of 0 isn't counted, since some of the charge is in a band. If it is counted, then by HSE06's own states, at +1, 0 and −1, (0/−1) lies 0.22 eV inside the valence band. The energy of so spread a hole depends on the cell. At its one k-point, the perfect crystal's highest filled level lies 0.61 eV below the valence-band top, and the hole gains up to 0.13 eV by exchange with itself."]}, "run_times": {"this_property": ["Our DFT code, r²SCAN single point (8 atoms, 54 k-points): 4 s on 4 vCPUs (AMD EPYC).", "Our DFT code, HSE06 single point with band energies (8 atoms, 54 k-points, bands at 2 k-points): 17 s on 16 vCPUs (AMD EPYC).", "Our DFT code, r²SCAN single point with band energies (8 atoms, 108 k-points, bands at 4 k-points): 5 s on 4 vCPUs (AMD EPYC).", "Our DFT code, r²SCAN DFPT Γ-point phonons, permittivity and Born charges with their ground state (8 atoms, 5×5×5 k-mesh, 5×5×5 k-mesh for the density and further k-points of its own for the field's response): 19 s on 16 vCPUs (AMD EPYC).", "pydefect, finite-size charge corrections, 13 runs: 2 to 3 s each on 4 vCPUs, summing to 27 s.", "Its runs, timed or not, include those on the perfect crystal, and the semilocal search for the defect's structures."]}}